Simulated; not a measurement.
{"formula": "PtAgAu", "space_group": "P3m1", "property": "orbital make-up of the electronic states", "method": {"name": "r²SCAN, with Löwdin's projections of the states", "program": "our DFT code", "known_error": "In our tests on 61 crystals, our DFT code and VASP agreed within 0.05 eV on a centre and 1 point on a share nine times in ten, but another choice of orbitals often changes a share by 10 to 60% of itself, and typically moves a centre by 0.1 eV, or by 0.3 for an early metal's d and 0.7 for a metal's p."}, "notes": ["Our DFT code projects the states on free atoms' orbitals, made orthogonal by Löwdin's method, and our own script averages over energy, so counts and shares are approximate.", "A shell's centre is the mean energy of the middle 80% of its filled states, over all its element's atoms, and its marks are the means around their 10% and 90% points. Its count includes its share of the bonds, so a formally empty shell has one too.", "Energies are from the Fermi level, and states are counted down to −12 eV. A shell may have gaps between its marks, so its centre is a mean and needn't be a level. Weight in a distant band can pull a mark far out, and the centre too.", "Densities of states are of both spins, and are converged to about 5%, except beside narrow peaks and in dips. Those at the Fermi level are averaged over about 0.1 eV, so beside a steep edge they take in its tail.", "The rest of the states lies in shells that aren't named, such as most elements' outer s, or in no orbital, as between the atoms. Most metals' empty p shells aren't projected on, so their neighbours' counts and shares take in part of that weight.", "These states are calculated without spin–orbit coupling, which would split Au 5d and Pt 5d."], "values": {"filled_shells": {"Pt 5d": {"electrons_per_atom": 9.1, "centre_eV": -2.75, "lower_mark_eV": -5.5, "upper_mark_eV": -0.9}, "Ag 4d": {"electrons_per_atom": 9.9, "centre_eV": -4.61, "lower_mark_eV": -6.2, "upper_mark_eV": -2.7}, "Au 5d": {"electrons_per_atom": 9.7, "centre_eV": -4.37, "lower_mark_eV": -6.4, "upper_mark_eV": -2.0}}, "states_at_the_fermi_level_per_eV_per_atom": 0.37, "mean_states_per_eV_per_atom_in_ranges_from_the_fermi_level": {"−1.5 to 0 eV": 0.83, "−0.3 to 0 eV": 0.38, "0 to 0.3 eV": 0.36, "0 to 1.5 eV": 0.31}, "shares_at_the_fermi_level_percent": {"Pt 5d": 56, "Au 5d": 7, "Ag 4d": 4, "the rest": 33}, "states_at_the_fermi_level_per_eV_per_atom_of_its_element": {"Pt 5d": 0.62, "Ag 4d": 0.044, "Au 5d": 0.078}}, "structure": {"cell": {"a": 2.829, "c": 7.138}, "sites": [["Pt", "1a", 0, 0, 0], ["Ag", "1b", "1/3", "2/3", 0.3274], ["Au", "1c", "2/3", "1/3", 0.6637]], "relaxed_in": "r²SCAN", "starting_structure": "a calculated one from the Alexandria database"}, "ground_state": {"method": "r²SCAN", "program": "our DFT code", "energy_above_hull_meV_per_atom": 20, "magnetic_order": "none"}, "notes_on_the_results": {"notes": ["Within 1.5 eV of the Fermi level the density of states, per eV and atom and averaged over about 0.1 eV, is highest (1.44) at −1.10 eV. Within 1.5 eV of the Fermi level it is lowest (0.27) at +1.40 eV."]}, "run_times": {"this_property": ["Our DFT code, r²SCAN single point with density of states (3 atoms, 980 k-points, 6,561-point k-mesh for the density of states): 31 s on 4 vCPUs (AMD EPYC)."]}}